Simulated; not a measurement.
{"formula": "Sc4Co2Sn5", "space_group": "P2/m", "property": "relaxed structure and formation energy", "method": {"name": "r²SCAN", "program": "dft", "known_error": "On magnetic metals in our tests, it missed measured formation enthalpies by 0.08 eV per atom and volumes by 2% on average. Its competing phases and elements may have used any of our builds. Put on one zero, their energies agreed within 0.13 meV per atom in nine of ten, but about one magnetic run in fifty ended in another state."}, "notes": ["A learned potential took the relaxation's first steps, and DFT finished it. No distortion of lower symmetry was looked for, except any that an order of spins or orbitals brings, so the crystal may be unstable against one.", "The values with spin–orbit coupling rest on a further run, with no atom moved and the spins started along c. All the others leave it out.", "The hull is built from a list of measured and predicted phases of these elements, in the same method. Most of those were relaxed by a learned potential and then loosely by DFT, which in a few left the potential's cell as it was.", "In our tests the cohesive energies of 22 transition metals missed by 0.4 eV per atom on average, and a compound carries its elements' errors in proportion.", "The states at the Fermi level are averaged over about 0.1 eV.", "A label such as Sc1 counts that element's sites, in the structure's order.", "The formation energy is relative to hcp Sc (ferromagnetic in r²SCAN, unlike the real metal; the moments lower that metal by about 40 meV per Sc atom), ferromagnetic fcc Co (lower in r²SCAN than its usual form) and grey Sn.", "Our list of phases has no other structure of this formula, so none was compared.", "r²SCAN puts the magnetic metals Cr, Fe and Co too low in energy beside many of their compounds, so one that has been made can seem unstable, most of all where that element is among its competing phases. In our tests, the formation energies of CoSb, Co₂P, Zr₂Co, HfCo₂, FeGe, FeSi and Cr₃Si lay about 0.1 to 0.2 eV per atom above measured ones, but those of Pt's alloys with Cr or Fe (CrPt₃, FePt, FePt₃ and Fe₃Pt) lay about as far below. r²SCAN puts grey tin, the reference for Sn, about 0.1 eV per atom too far below white tin, the metal (against the real difference in Mehl et al., arXiv:2010.07168). So a metal's formation energy can be about 0.1 eV too high for each Sn atom, as our fit to measured intermetallics also finds, with a wide scatter. That changes its energy above the hull only where elemental Sn is a competing phase.", "r²SCAN can give a metal moments that are too large, or that the real one lacks, and can choose the wrong order."], "caution": "Some of these results are doubtful; see the notes after them.", "structure": {"cell": {"a": 7.454, "b": 3.318, "c": 9.149, "beta": 92.94}, "sites": [["Sc", "2m", 0.2993, 0, 0.1522], ["Sc", "2m", 0.3003, 0, 0.5669], ["Co", "2n", 0.4194, 0.5, 0.3632], ["Sn", "1b", 0, 0.5, 0], ["Sn", "2n", 0.0498, 0.5, 0.339], ["Sn", "2n", 0.364, 0.5, 0.8581]], "relaxed_in": "r²SCAN", "before_relaxation": {"source": "a calculated one from the Alexandria database", "space_group": "P2/m", "cell": {"a": 7.482, "b": 3.324, "c": 9.18, "beta": 93.65}, "sites": [["Sc", "2m", 0.3028, 0, 0.1584], ["Sc", "2m", 0.305, 0, 0.5657], ["Co", "2n", 0.4183, 0.5, 0.3636], ["Sn", "1b", 0, 0.5, 0], ["Sn", "2n", 0.0478, 0.5, 0.3394], ["Sn", "2n", 0.3617, 0.5, 0.8583]]}}, "values": {"formation_energy_eV_per_atom": -0.446, "energy_above_hull_meV_per_atom": 68, "cohesive_energy_eV_per_atom": 4.25, "band_gap_eV": 0.0, "states_at_fermi_level_per_eV_per_atom": 0.4, "unenhanced_sommerfeld_coefficient_mJ_per_K2_per_mol_of_atoms": 0.93, "density_g_per_cm3": 6.55, "volume_Å3_per_atom": 20.54, "magnetic_order": "antiferromagnetic", "kind_of_order_is_decided_in_this_method": false, "net_moment_μB_per_formula_unit": 0.0, "formation_energy_with_spin_orbit_eV_per_atom": -0.446, "band_gap_with_spin_orbit_eV": 0.0, "states_at_fermi_level_with_spin_orbit_per_eV_per_atom": 0.4, "dimensions_of_bonding": 3, "is_polar": false, "nearest_neighbours_Å": {"Co–Sn": 2.65, "Sc–Co": 2.67, "Sc–Sn": 3.01}, "neighbours": {"Sc1": "2 Co at 2.67 Å (77° apart), 8 Sn at 3.01 to 3.22 Å and 2 Sc at 3.32 Å", "Sc2": "4 Co (2 at 2.68 and 2 at 2.72 Å), 6 Sn (2 at 3.15, 2 at 3.19 and 2 at 3.25 Å) and 3 Sc (1 at 3.28 and 2 at 3.32 Å)", "Co": "2 Sn at 2.65 and 2.75 Å, 6 Sc (2 at 2.67, 2 at 2.68 and 2 at 2.72 Å) and 1 Co at 2.72 Å", "Sn1": "4 Sc at 3.06 Å and 6 Sn (2 at 3.07, 2 at 3.10 and 2 at 3.32 Å)", "Sn2": "1 Co at 2.75 Å, 5 Sn at 3.07 to 3.49 Å and 6 Sc (2 at 3.08, 2 at 3.19 and 2 at 3.25 Å)", "Sn3": "1 Co at 2.65 Å, 6 Sc (2 at 3.01, 2 at 3.15 and 2 at 3.22 Å) and 5 Sn at 3.07 to 3.49 Å"}, "lowest_mixture_of_other_formulas": [{"formula": "ScSn", "space_group": "I4_1/amd", "share_of_atoms": 0.364, "formation_energy_eV_per_atom": -0.695, "structure_is_by_analogy": true}, {"formula": "ScCo2Sn", "space_group": "Fm-3m", "share_of_atoms": 0.364, "formation_energy_eV_per_atom": -0.364, "structure_is_from": "the Materials Project"}, {"formula": "ScSn2", "space_group": "I4_1/amd", "share_of_atoms": 0.273, "formation_energy_eV_per_atom": -0.473, "structure_is_from": "the Materials Project"}], "energy_above_that_mixture_meV_per_atom": 68}, "notes_on_the_results": {"notes": ["The relaxed crystal is itself among the listed phases, one from Alexandria.", "The magnetic order is undecided, since the lowest states are too close to rank with confidence."]}, "run_times": {"relaxation_and_ground_state": ["The learned potential PET-OMat, first guess at the structure, which DFT may not use (11 atoms): 8 s on 4 vCPUs (Intel Xeon).", "r²SCAN single point, 3 runs (11 atoms): from 14 s (192 k-points, light settings) to 78 s (400 k-points, spin-polarised) on 4 vCPUs, summing to 1.8 min.", "r²SCAN single point, 19 runs (spin-polarised): from 11 s (11 atoms, 216 k-points, light settings) to 67 s (44 atoms, 48 k-points, light settings) on 16 vCPUs (AMD EPYC), summing to 8.4 min.", "r²SCAN relaxation (11 atoms, 168 k-points, spin-polarised, 5 steps): 31 s on 16 vCPUs (AMD EPYC).", "r²SCAN single point, 3 runs (22 atoms, spin-polarised, light settings): from 61 s (108 k-points) to 77 s (120 k-points) on 16 vCPUs (AMD EPYC), summing to 3.4 min.", "r²SCAN single point with band energies (22 atoms, 200 k-points, bands at 172 k-points, spin-polarised): 6 s on one H100 GPU.", "r²SCAN single point with density of states (22 atoms, 42 k-points, 336-point k-mesh for the density of states, spin-polarised): 2.1 min on 4 vCPUs (AMD EPYC).", "r²SCAN+SOC single point with density of states (22 atoms, 42 k-points, 336-point k-mesh for the density of states): 2.7 min on 16 vCPUs (AMD EPYC).", "Together these used 4.3 vCPU-hours and 6 s of an H100."]}}